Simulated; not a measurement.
{"formula": "Ga7BN8", "space_group": "Cm", "property": "core-level shift in X-ray photoemission", "of": {"line": "B 1s", "reference": "ZrB₂, in space group 191"}, "method": {"name": "r²SCAN without spin–orbit coupling, with a core electron taken out of one atom in a supercell of 64 atoms, and the valence electrons relaxed (ΔSCF). Our own script subtracts the reference crystal's result", "program": "VASP 6.6.1, with our DFT code and pydefect 0.10.1 for a charged supercell's images", "known_error": "In our tests on 31 lines of mostly covalent crystals with a gap and no oxygen or halogen, it missed the measured shifts by 0.3 eV on average, usually too high, and by about 0.9 in diamond, AlN and ZnS, while in ionic oxides most shifts were about 1 eV too high."}, "notes": ["The hole leaves the supercell charged. The screening part includes a correction of +0.44 eV for its periodic images, with the electrons' permittivity of 5.4 to 5.5 that our DFT code gives in r²SCAN.", "Counted from the valence band's top, as the known error's measurements of such crystals are too, a shift tells as much of that top as of the atom's charge. Counted from the Fermi level, as most spectra are, the line would lie higher by up to that top's real distance from the conduction band. The top is r²SCAN's, whose error differs between kinds of state, so a small shift between two crystals with unlike tops may be the functional's.", "A positive shift is a higher binding energy than the reference's. The initial-state part is from the level's depth in the ground state, and the screening part is positive where the hole is screened less well than in the reference. Satellites, vibrations and surfaces are left out.", "The level's depth is from the crystal's own cell, and the screening part from two runs of the supercell with the same settings, with the hole and without. There the hole's atom is a species of its own, and the others may have softer PAW files.", "The reference was calculated at its measured structure.", "The remaining notes are on the crystal's structure and ground state.", "The gap in r²SCAN is typically 20 to 30% too narrow, by our tests."], "values": {"binding_energy_from_the_valence_band_top_eV": 189.68, "binding_energy_shift_eV": 1.78, "initial_state_part_eV": 0.45, "screening_part_eV": 1.33, "counted_from": "the valence band's top", "reference_counted_from": "the Fermi level"}, "structure": {"cell": {"a": 10.127, "b": 6.215, "c": 7.377, "beta": 133.1}, "sites": [["Ga", "2a", 0, 0, 0], ["Ga", "2a", 0.0972, 0, 0.6761], ["Ga", "2a", 0.5184, 0, 0.0025], ["Ga", "4b", 0.2661, 0.2506, 0.5136], ["Ga", "4b", 0.3446, 0.2446, 0.1737], ["B", "2a", 0.5934, 0, 0.6744], ["N", "2a", 0.3287, 0, 0.0038], ["N", "2a", 0.4301, 0, 0.6711], ["N", "2a", 0.792, 0, 0.9683], ["N", "2a", 0.9101, 0, 0.6752], ["N", "4b", 0.0777, 0.2775, 0.5267], ["N", "4b", 0.1548, 0.2452, 0.1754]], "relaxed_in": "r²SCAN", "starting_structure": "an ordered model of a disordered alloy, made by putting other elements into a structure from the Materials Project or the Crystallography Open Database and relaxing it with the learned potential PET-OMat"}, "ground_state": {"method": "r²SCAN", "program": "our DFT code", "energy_above_hull_meV_per_atom": 136, "magnetic_order": "none"}, "run_times": {"this_property": ["Our DFT code, r²SCAN DFPT permittivity and Born charges with their ground state (16 atoms, 108 k-points, further k-points of its own for the field's response): 20 s on 16 vCPUs (AMD EPYC).", "pydefect, image-charge correction: 2 s on 4 vCPUs (AMD EPYC).", "Its runs, timed or not, include those on its reference."]}}